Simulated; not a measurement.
{"formula": "Pd4Pt5Ga4", "space_group": "I4/m", "property": "orbital make-up of the electronic states", "method": {"name": "r²SCAN, with Löwdin's projections of the states", "program": "our DFT code", "known_error": "In our tests on 61 crystals, our DFT code and VASP agreed within 0.05 eV on a centre and 1 point on a share nine times in ten, but another choice of orbitals often changes a share by 10 to 60% of itself, and typically moves a centre by 0.1 eV, or by 0.3 for an early metal's d and 0.7 for a metal's p."}, "notes": ["Our DFT code projects the states on free atoms' orbitals, made orthogonal by Löwdin's method, and our own script averages over energy, so counts and shares are approximate.", "A shell's centre is the mean energy of the middle 80% of its filled states, over all its element's atoms, and its marks are the means around their 10% and 90% points. Its count includes its share of the bonds, so a formally empty shell has one too.", "Energies are from the Fermi level, and states are counted down to −12 eV, or −17 for Ga 4s and Ga 4p. A shell may have gaps between its marks, so its centre is a mean and needn't be a level. Weight in a distant band can pull a mark far out, and the centre too.", "Densities of states are of both spins, and are converged to about 5%, except beside narrow peaks and in dips. Those at the Fermi level are averaged over about 0.1 eV, so beside a steep edge they take in its tail.", "The rest of the states lies in shells that aren't named, such as most elements' outer s, or in no orbital, as between the atoms. Most metals' empty p shells aren't projected on, so their neighbours' counts and shares take in part of that weight.", "These states are calculated without spin–orbit coupling, which would split Pt 5d."], "values": {"filled_shells": {"Pd 4d": {"electrons_per_atom": 9.3, "centre_eV": -2.95, "lower_mark_eV": -5.0, "upper_mark_eV": -1.2}, "Pt 5d": {"electrons_per_atom": 9.0, "centre_eV": -3.45, "lower_mark_eV": -5.8, "upper_mark_eV": -1.2}, "Ga 4s": {"electrons_per_atom": 1.1, "centre_eV": -7.51, "lower_mark_eV": -9.7, "upper_mark_eV": -2.0}, "Ga 4p": {"electrons_per_atom": 2.1, "centre_eV": -4.48, "lower_mark_eV": -7.6, "upper_mark_eV": -1.2}}, "states_at_the_fermi_level_per_eV_per_atom": 0.38, "mean_states_per_eV_per_atom_in_ranges_from_the_fermi_level": {"−1.5 to 0 eV": 0.7, "−0.3 to 0 eV": 0.34, "0 to 0.3 eV": 0.38, "0 to 1.5 eV": 0.32}, "shares_at_the_fermi_level_percent": {"Pt 5d": 34, "Pd 4d": 25, "Ga 4p": 24, "Ga 4s": 4, "the rest": 13}, "states_at_the_fermi_level_per_eV_per_atom_of_its_element": {"Pd 4d": 0.31, "Pt 5d": 0.33, "Ga 4s": 0.051, "Ga 4p": 0.29}}, "structure": {"cell": {"a": 9.715, "c": 4.089}, "sites": [["Pd", "8h", 0.1023, 0.3888, 0], ["Pt", "2a", 0, 0, 0], ["Pt", "8h", 0.3184, 0.5957, 0], ["Ga", "8h", 0.1131, 0.759, 0]], "relaxed_in": "r²SCAN", "starting_structure": "a calculated one from the Alexandria database"}, "ground_state": {"method": "r²SCAN", "program": "our DFT code", "energy_above_hull_meV_per_atom": 30, "magnetic_order": "none"}, "notes_on_the_results": {"notes": ["Within 1.5 eV of the Fermi level the density of states, per eV and atom and averaged over about 0.1 eV, is highest (1.25) at the lower end of that range. Within 1.5 eV of the Fermi level it is lowest (0.27) at +0.50 eV."]}, "run_times": {"this_property": ["Our DFT code, r²SCAN single point with density of states (13 atoms, 10×10×10 k-mesh, 17×17×17 k-mesh for the density of states): 89 s on 16 vCPUs (AMD EPYC)."]}}